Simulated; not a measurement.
{"formula": "CaPd4Al3", "space_group": "R-3m", "property": "plasma frequency and Fermi velocity", "method": {"name": "r²SCAN", "program": "The DFT code and BoltzTraP2 26.3.1", "known_error": "In our tests on 28 metals, its plasma frequencies missed the measured ones by 13% in the median and were mostly too high, most of all in the magnets Fe and FeSn, at 1.7 and 2.6 times the measured."}, "notes": ["BoltzTraP2 interpolated the bands from 438 irreducible k-points. The sums over the Fermi surface are at 300 K, without spin–orbit coupling. The plasma frequency is Drude's, unscreened. All electrons are taken to have one mean free path λ, which isn't calculated. Correlations that make electrons heavier are left out."], "values": {"plasma_frequency_eV": 5.79, "rms_fermi_velocity_1e5_m_per_s": 7.74, "resistivity_times_mean_free_path_1e-16_ohm_m2": 12.2, "lowest_plasma_frequency_eV": 4.92, "highest_plasma_frequency_eV": 6.18, "resistivity_times_mean_free_path_along_best_axis_1e-16_ohm_m2": 11.1, "resistivity_times_mean_free_path_along_worst_axis_1e-16_ohm_m2": 15.5}, "structure": {"cell": {"a": 4.313, "c": 25.147}, "sites": [["Ca", "3a", 0, 0, 0], ["Pd", "6c", 0, 0, 0.1329], ["Pd", "6c", 0, 0, 0.4035], ["Al", "3b", 0, 0, 0.5], ["Al", "6c", 0, 0, 0.2393]], "relaxed_in": "r²SCAN", "starting_structure": "a calculated one from the Alexandria database"}, "ground_state": {"method": "r²SCAN", "program": "dft", "energy_above_hull_meV_per_atom": 61, "magnetic_order": "none"}, "notes_on_the_results": {"notes": ["The plasma frequency is 6.18 eV in the ab plane and 4.92 along c, with a root mean square of 5.79. On their own k-mesh, these sums have 0.36 states per eV and atom at the Fermi level.", "The resistivity times λ is 11.1 × 10⁻¹⁶ Ω m² in the ab plane and 15.5 along c, with a harmonic mean of 12.2."]}, "run_times": {"this_property": ["r²SCAN single point with band energies (8 atoms, 392 k-points, bands at 66 k-points): 14 s on 4 vCPUs (Intel Xeon).", "r²SCAN single point with band energies, 4 runs (8 atoms, 392 k-points): from 10 s (bands at 320 k-points) to 13 s (bands at 438 k-points) on 16 vCPUs (AMD EPYC), summing to 45 s.", "BoltzTraP2, band interpolation and Boltzmann transport, 3 runs (8 atoms, 5 bands): from 12 s (66 irreducible k-points) to 16 s (438 irreducible k-points) on 4 vCPUs (AMD EPYC), summing to 42 s.", "Together these used 16 vCPU-minutes."]}}